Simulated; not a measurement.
{"formula": "La5AsTe4", "space_group": "I4/mmm", "property": "electron–phonon coupling and superconductivity", "method": {"name": "Harmonic phonons and their coupling to the electrons by linear response in r²SCAN, without spin–orbit coupling, and then the isotropic Eliashberg equations, with an assumed μ* of 0.13, the conventional value (arXiv:cond-mat/9604124), which we take at the phonons' root mean square energy", "program": "dft", "known_error": "In our tests on 39 superconductors it gave 0.3 to 5.5 times the measured transition temperature, and typically 1.3 times, on 20 its λ was typically 1.5 times the value inferred from experiment, and a few metals that hardly superconduct, or don't, got transitions of up to 12 K."}, "notes": ["The mesh of phonons stands for a supercell 14 Å wide. The electrons' smearing of 0.4 eV, with which the phonons were calculated, can hide a weak charge-density wave. For the sums over the Fermi surface, the phonons and their coupling were interpolated onto a much denser mesh.", "The anisotropic transition temperature is from equations that let the gap vary over the Fermi surface, and follow the density of states away from the Fermi level.", "A transition temperature of zero means that none was found down to 0.1 K."], "caution": "Some of these results are doubtful; see the notes after them.", "values": {"electron_phonon_coupling_lambda": 0.37, "lambda_by_the_element_that_moves": {"La": 0.22, "As": 0.02, "Te": 0.12}, "three_lowest_branches_share_of_lambda_percent": 19, "most_strongly_coupled_share_of_the_zone_that_gives_half_of_lambda_percent": 45, "superconducting_temperature_K": 0.0, "superconducting_temperature_at_other_mu_star_K": {"0.10": 0.26, "0.16": 0}, "superconducting_temperature_anisotropic_K": 0.12, "sommerfeld_coefficient_with_phonon_enhancement_mJ_per_K2_per_mol_of_formula_units": 18, "states_of_both_spins_at_fermi_level_per_eV_per_atom": 0.57, "plasma_energy_eV": 3.9, "root_mean_square_fermi_speed_1e6_m_per_s": 0.58, "coupling_weighted_logarithmic_mean_phonon_energy_meV": 9.8, "coupling_weighted_root_mean_square_phonon_energy_meV": 11, "lambda_times_mean_square_phonon_energy_meV2": 47, "phonon_energy_below_which_half_of_lambda_lies_meV": 9.9, "highest_phonon_energy_meV": 22}, "structure": {"cell": {"a": 4.52, "c": 32.171}, "sites": [["La", "2a", 0, 0, 0], ["La", "4e", 0, 0, 0.2034], ["La", "4e", 0, 0, 0.4073], ["As", "2b", 0, 0, 0.5], ["Te", "4e", 0, 0, 0.101], ["Te", "4e", 0, 0, 0.3042]], "relaxed_in": "r²SCAN+rVV10", "starting_structure": "a calculated one from the Alexandria database"}, "ground_state": {"method": "r²SCAN+rVV10", "program": "dft", "energy_above_hull_meV_per_atom": 22, "magnetic_order": "none"}, "notes_on_the_results": {"notes": ["The values aren't for the structure given, but for the one to which it relaxes again in r²SCAN without dispersion forces, where its volume is 1.4% larger.", "With an eighth of the points on the mesh for the Fermi surface, λ comes out 3% lower. The full mesh's density of states is within 3% of the converged one. The phonons' own mesh wasn't refined. The phonons were calculated directly at none of the wavevectors that would double the primitive cell, so an instability there could be missed."]}, "run_times": {"this_property": ["r²SCAN single point, 2 runs (10 atoms): 15 s (25 k-points) and 47 s (256 k-points) on 4 vCPUs (Intel Xeon).", "r²SCAN relaxation (10 atoms, 128 k-points, 5 steps): 13 s on 16 vCPUs (Intel Xeon).", "r²SCAN DFPT electron–phonon coupling with its ground state, Boltzmann resistivity and Eliashberg equations (10 atoms, 72 k-points, 9-point q-mesh, 1,944-point fine k- and q-mesh): 24 min on 60 vCPUs (Intel Xeon).", "Together these used 25 vCPU-hours."]}}